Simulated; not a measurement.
{"formula": "PaCl4", "space_group": "I4_1/amd", "property": "vacancy", "of": {"defect": "Cl vacancy", "charge": 0}, "method": {"name": "r²SCAN+rVV10 supercell, relaxed in a fixed cell", "program": "dft", "known_error": "In 25 pure metals the vacancy's energy was 0.3 eV from the measured one on average and up to 1.1 eV off, and five vacancies other than O's in compounds with a gap were 0.2 to 1.1 eV too low; no alloy or metallic compound was checked, and of magnetic compounds only two oxides, whose O vacancies were 0.3 and 0.9 eV too high."}, "notes": ["It is in an antiferromagnetic supercell of 60 atoms that repeats every 11.9 Å.", "In the compound the chemical potential of Cl is at most its element's, and wherever it is lower, the vacancy costs less by as much.", "This functional tends to spread electrons that may really be localised, with a distortion and a deep level, and no starting structure was made to localise a single one.", "Only the neutral defect was calculated, though in a crystal with a gap a charged one may cost less.", "The values leave out spin–orbit coupling.", "The remaining notes are on the crystal's structure and ground state.", "Few compounds of Pa have been made, so a missing competing phase is likelier than usual.", "A partly filled 5f shell has several states in r²SCAN, and a calculation can end in one that is up to 0.1 eV per atom above the lowest, with another gap and another ranking of the magnetic orders.", "r²SCAN puts the filled 5f levels of protactinium too high and the empty ones too low, so the real gap may be much wider than r²SCAN's, as it was by 1.5 to 2 eV in our tests of three dioxides.", "With spin–orbit coupling a gap in r²SCAN+rVV10 is usually too narrow, so it needn't be nearer the real one than the gap without.", "r²SCAN+rVV10 can choose the wrong magnetic order, or give one to a crystal that really has none."], "caution": "Some of these results are doubtful; see the notes after them.", "structure": {"origin_choice": 2, "cell": {"a": 8.384, "c": 7.481}, "sites": [["Pa", "4a", 0, 0.75, 0.125], ["Cl", "16h", 0, 0.0619, 0.2009]], "relaxed_in": "r²SCAN+rVV10", "starting_structure": "a measured one from the Crystallography Open Database"}, "values": {"formation_energy_with_its_atom_put_in_its_element_eV": 3.43, "the_same_with_no_atom_moved_eV": 3.98, "element_as": "Cl₂ molecules", "change_of_net_moment_muB": null}, "ground_state": {"method": "r²SCAN+rVV10", "program": "dft", "energy_above_hull_meV_per_atom": 0, "magnetic_order": "antiferromagnetic"}, "notes_on_the_results": {"notes": ["Relaxing moves the nearest atoms: 2 Pa by 0.19 to 0.36 Å outwards; 2 Cl by 0.14 to 0.75 Å inwards.", "It has a net moment of 0.36 μB. This cell's electrons don't divide between the spins in whole numbers, as a lone defect's would, so its moment is unsure. The crystal's gap in r²SCAN+rVV10 is 0.86 eV, and the vacancy leaves 1.0 electrons in the conduction band or near it. Further filled levels lie up to about 0.1 eV above the valence band. In so small a cell, the vacancy's energy can lie 0.5 eV from a lone one's.", "A learned potential (PET-OMat) gave DFT its first guess, and found no other low minimum by pushing the atoms around this vacancy. From the undistorted crystal, DFT reached the same energy.", "The supercell may have ended in another state of the 5f electrons than the perfect crystal, which would shift this energy.", "The remaining notes are on the crystal's structure and ground state.", "The ground state's moments on protactinium are the spins alone, without the orbital moments that spin–orbit coupling brings. The real moments on protactinium, and their order, may be quite different, or they may vanish."]}, "run_times": {"this_property": ["The learned potential PET-OMat, relaxations of a supercell with a vacancy (59 atoms, 1 defect position): 38 s on 16 vCPUs (AMD EPYC).", "r²SCAN+rVV10 relaxation in a fixed cell, 3 runs (8 k-points, spin-polarised): from 97 s (60 atoms, 5 steps) to 4.1 min (59 atoms, 7 steps) on 16 vCPUs (AMD EPYC), summing to 8.6 min.", "r²SCAN+rVV10 single point, 5 runs (spin-polarised): from 27 s (10 atoms, 180 k-points) to 7.4 min (59 atoms, 30 k-points) on 16 vCPUs (AMD EPYC), summing to 14 min.", "r²SCAN+rVV10 single point (10 atoms, 48 k-points, spin-polarised): 23 s on 4 vCPUs (AMD EPYC).", "Together these used 6.3 vCPU-hours.", "Its runs, timed or not, include those on the perfect crystal, but not any shared ones behind its element's energy."]}}